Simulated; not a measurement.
{"formula": "CsCeTeCl2", "space_group": "Cmcm", "property": "band gap", "method": {"name": "HSE06, without phonons or spin–orbit coupling", "program": "dft", "known_error": "We have no test on such magnets, and in our tests on 44 magnetic insulators of 3d metals HSE06 missed the measured gap by 0.7 eV on average."}, "notes": ["Whether the gap is direct is judged in the zone of the magnetic cell, which is twice as large as the crystal's primitive cell and folds its bands.", "Spin–orbit coupling, which is left out, splits a partly filled f shell, and may change this gap markedly.", "The remaining notes are on the crystal's structure and ground state.", "r²SCAN leaves the 4f electron of trivalent Ce at the Fermi level, which can make an insulator a metal. A partly filled 4f shell has several states in r²SCAN, and a calculation can end in one that is up to 0.1 eV per atom above the lowest.", "r²SCAN+rVV10 can choose the wrong magnetic order, or give one to a crystal that really has none."], "structure": {"cell": {"a": 4.568, "b": 18.215, "c": 9.151}, "sites": [["Cs", "4c", 0, 0.2815, 0.25], ["Ce", "4a", 0, 0, 0], ["Te", "4c", 0, 0.5041, 0.25], ["Cl", "8f", 0, 0.149, 0.5109]], "relaxed_in": "r²SCAN+rVV10", "starting_structure": "a calculated one from the Alexandria database"}, "values": {"band_gap_eV": 1.9, "gap_type": "direct", "least_direct_gap_eV": 1.9, "band_gap_with_spin_orbit_eV": null}, "ground_state": {"method": "r²SCAN+rVV10", "program": "dft", "energy_above_hull_meV_per_atom": 67, "band_gap_eV": 0.52, "band_gap_with_spin_orbit_eV": 0.47, "magnetic_order": "antiferromagnetic"}, "notes_on_the_results": {"notes": ["HSE06 with spin–orbit coupling isn't set up here for magnets. The change that the coupling makes in r²SCAN+rVV10 would leave a gap of 1.85 eV, but what it does to this partly filled shell there needn't hold in HSE06."]}, "run_times": {"this_property": ["HSE06 single point with band energies (20 atoms, 12 k-points, bands at 6 k-points, spin-polarised): 21 min on 32 vCPUs (Intel Xeon)."]}}